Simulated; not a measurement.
{"formula": "YTiIrO6", "space_group": "C2/c", "property": "relaxed structure and formation energy", "method": {"name": "r²SCAN", "program": "our DFT code", "known_error": "On oxides and halides in our tests, it missed measured formation enthalpies by 0.07 eV per atom and volumes by 1% on average. Its competing phases and elements may have used any of our builds. Put on one zero, their energies agreed within 0.13 meV per atom in nine of ten, but about one magnetic run in fifty ended in another state."}, "notes": ["A learned potential took the relaxation's first steps, and DFT finished it. No distortion of lower symmetry was looked for, except any that an order of spins or orbitals brings, so the crystal may be unstable against one.", "The values with spin–orbit coupling rest on a further run, with no atom moved and the spins started along c. All the others leave it out. In our tests on six compounds, our DFT code and VASP differed by 0.01 eV per atom on average in the coupling's effect on the formation energy.", "The hull is built from a list of measured and predicted phases of these elements, in the same method. Most of those were relaxed by a learned potential and then loosely by DFT, which in a few left the potential's cell as it was.", "In our tests the cohesive energies of 22 transition metals missed by 0.4 eV per atom on average, and a compound carries its elements' errors in proportion.", "A label such as O1 counts that element's sites, in the structure's order.", "The formation energy is relative to hcp Y (ferromagnetic in r²SCAN, unlike the real metal; the moments lower that metal by about 40 meV per Y atom), ω-Ti (lower in r²SCAN than its usual form), fcc Ir and O₂ molecules.", "Our list of phases has no other structure of this formula, so none was compared.", "The magnetic orders were compared without spin–orbit coupling, which is strong on Ir, and can change which is lowest.", "r²SCAN can choose the wrong magnetic order, or give one to a crystal that really has none."], "caution": "Some of these results are doubtful; see the notes after them.", "values": {"formation_energy_eV_per_atom": -2.487, "energy_above_hull_meV_per_atom": 64, "cohesive_energy_eV_per_atom": 6.15, "band_gap_eV": 0.42, "gap_is_direct": false, "least_direct_gap_eV": 0.51, "density_g_per_cm3": 6.39, "volume_Å3_per_atom": 12.28, "magnetic_order": "antiferromagnetic", "kind_of_order_is_decided_in_this_method": true, "net_moment_μB_per_formula_unit": 0.0, "formation_energy_with_spin_orbit_eV_per_atom": -2.501, "band_gap_with_spin_orbit_eV": 0.36, "dimensions_of_bonding": 3, "is_polar": false, "nearest_neighbours_Å": {"Ir–O": 1.91, "Ti–O": 1.92, "Y–O": 2.27}, "neighbours": {"Y": "6 O (2 at 2.27, 2 at 2.28 and 2 at 2.29 Å) [YO₆ octahedron, angles 86 to 94°]", "Ti": "6 O (2 at 1.92, 2 at 1.94 and 2 at 2.05 Å) [TiO₆ octahedron, angles 80 to 94°]", "Ir": "6 O (2 at 1.91 and 4 at 1.99 Å) [IrO₆ octahedron, angles 82 to 93°]", "O1": "1 Ti at 1.92 Å, 1 Ir at 1.99 Å (Ti–O–Ir 93°) and 1 Y at 2.28 Å", "O2": "1 Ti at 1.94 Å, 1 Ir at 1.99 Å (Ti–O–Ir 99°) and 1 Y at 2.27 Å", "O3": "1 Ir at 1.91 Å, 1 Ti at 2.05 Å (Ir–O–Ti 98°) and 1 Y at 2.29 Å"}, "shortest_distances_of_other_pairs_Å": {"Ti–Ir": 2.83, "Y–Ti": 3.76, "Y–Ir": 3.8}, "lowest_mixture_of_other_formulas": [{"formula": "Y2Ti2O7", "space_group": "P2_1", "share_of_atoms": 0.611, "formation_energy_eV_per_atom": -3.655, "structure_is_by_analogy": true}, {"formula": "IrO2", "space_group": "P4_2/mnm", "share_of_atoms": 0.333, "formation_energy_eV_per_atom": -0.949, "structure_is_from": "the Materials Project"}, {"formula": "O2", "space_group": "C2/m", "share_of_atoms": 0.056, "formation_energy_eV_per_atom": -0.028, "structure_is_from": "the Materials Project"}], "energy_above_that_mixture_meV_per_atom": 64}, "structure": {"cell": {"a": 5.071, "b": 8.853, "c": 9.848, "beta": 91.01}, "sites": [["Y", "4a", 0, 0, 0], ["Ti", "4e", 0, 0.3454, 0.25], ["Ir", "4e", 0, 0.6651, 0.25], ["O", "8f", 0.1398, 0.4994, 0.1351], ["O", "8f", 0.1779, 0.1758, 0.6425], ["O", "8f", 0.1813, 0.1772, 0.1437]], "relaxed_in": "r²SCAN", "before_relaxation": {"source": "a calculated one from the Alexandria database", "space_group": "P-31c", "cell": {"a": 5.162, "c": 9.869}, "sites": [["Y", "2b", 0, 0, 0], ["Ti", "2c", "1/3", "2/3", 0.25], ["Ir", "2d", "2/3", "1/3", 0.25], ["O", "12i", 0.0009, 0.3562, 0.1409]]}}, "notes_on_the_results": {"notes": ["The crystal's relaxation began in space group P-31c with 18 atoms in the primitive cell, and didn't keep that symmetry.", "Through its 6 O, Y shares corners with 6 Ti and 6 Ir. Through its 6 O, Ti shares edges with 3 Ir, and corners with 6 Y. Through its 6 O, Ir shares edges with 3 Ti, and corners with 6 Y.", "The Y₂Ti₂O₇ in the mixture lies 9 meV per atom below a measured form, which is in space group Fd-3m (COD 4030878).", "The band gap is indirect, from a point near k = (0.56, 0, −0.38) to the zone-boundary point k = (0, 1, 0). The least direct gap lies at a point near k = (0.51, 0, −0.43). Here k is in the reciprocal axes of the conventional cell.", "Without a U, the gap in r²SCAN of a compound with moments on an open d shell can be several times too narrow.", "By the formula's charges, its Ir has four 5d electrons, and in an octahedron spin–orbit coupling usually leaves such an ion with no moment (J = 0). So the real crystal may well have no moments on Ir, and no order of them. In our tests K₂OsBr₆ and Ba₂YIrO₆ kept their moments even with the coupling, though both are really non-magnetic (Warzanowski et al., doi:10.1103/PhysRevB.108.125120, 2023; and Hammerath et al., arXiv:1707.06027, 2017)."]}, "run_times": {"relaxation_and_ground_state": ["The learned potential PET-MAD, first guess at the structure, which DFT may not use (18 atoms): 12 s on 4 vCPUs (Intel Xeon).", "Our DFT code, r²SCAN single point, 7 runs (18 atoms): from 12 s (150 k-points, light settings) to 33 s (150 k-points, spin-polarised, light settings) on 4 vCPUs (AMD EPYC), summing to 2.4 min.", "Our DFT code, r²SCAN single point, 11 runs (spin-polarised): from 11 s (18 atoms, 108 k-points, light settings) to 73 s (36 atoms, 96 k-points, light settings) on 16 vCPUs (AMD EPYC), summing to 5.1 min.", "Our DFT code, r²SCAN relaxation (18 atoms, 256 k-points, spin-polarised, 5 steps): 20 s on 16 vCPUs (AMD EPYC).", "Our DFT code, r²SCAN single point, 8 runs (spin-polarised): from 15 s (18 atoms, 256 k-points) to 59 s (36 atoms, 96 k-points, light settings) on 16 vCPUs (AMD EPYC), summing to 5.4 min.", "Our DFT code, r²SCAN relaxation, 9 runs (spin-polarised): from 17 s (18 atoms, 180 k-points, 2 steps) to 2.7 min (36 atoms, 54 k-points, 9 steps) on 16 vCPUs, summing to 14 min.", "Our DFT code, r²SCAN single point with band energies, 4 runs (18 atoms, spin-polarised): from 13 s (60 k-points, bands at 12 k-points) to 46 s (180 k-points, bands at 181 k-points) on 16 vCPUs (AMD EPYC), summing to 1.8 min.", "Our DFT code, r²SCAN+SOC single point with band energies (18 atoms, 60 k-points, bands at 12 k-points): 39 s on 16 vCPUs (AMD EPYC).", "Together these used 7.4 vCPU-hours."]}}